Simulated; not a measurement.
{"formula": "Cs2PdSe2", "space_group": "Immm", "property": "effective masses", "method": {"name": "r²SCAN+rVV10 without spin–orbit coupling or phonons, as the bare bands' conductivity masses, averaged over each edge's carriers at 300 K", "program": "The DFT code and BoltzTraP2 26.3.1"}, "notes": ["A carrier's mass is the harmonic mean over directions.", "The distance to the next band is the least at one k-point, among the states within 0.1 eV of the edge.", "Coordinates of k are in the reciprocal axes of the conventional cell."], "caution": "Some of these results are doubtful; see the notes after them.", "values": {"electron_mass_mₑ": 1.3, "electron_masses_by_direction_mₑ": {"along b": 0.9, "along a": 0.96, "along c": 6.0}, "electron_density_of_states_mass_mₑ": 3.8, "effective_density_of_conduction_states_at_300_K_per_cm3": 1.8e+20, "conduction_bottom_at": "near k = (0.29, 0.53, 0)", "distance_to_the_next_conduction_band_eV": 1.94, "hole_mass_mₑ": 1.2, "hole_masses_by_direction_mₑ": {"along b": 0.91, "along a": 1.1, "along c": 2.0}, "hole_density_of_states_mass_mₑ": 1.2, "effective_density_of_valence_states_at_300_K_per_cm3": 3.4e+19, "valence_top_at": "Γ", "distance_to_the_next_valence_band_eV": 0.39}, "structure": {"cell": {"a": 3.837, "b": 7.784, "c": 10.612}, "sites": [["Cs", "4i", 0, 0, 0.3064], ["Pd", "2b", 0, 0.5, 0.5], ["Se", "4g", 0, 0.2071, 0]], "relaxed_in": "r²SCAN+rVV10", "starting_structure": "a calculated one from the Open Quantum Materials Database"}, "ground_state": {"method": "r²SCAN+rVV10", "program": "dft", "energy_above_hull_meV_per_atom": 0, "magnetic_order": "none"}, "notes_on_the_results": {"notes": ["The gap of these bands, 1.08 eV, is well under HSE06's with spin–orbit coupling, 1.89, so their edges may be other states than the real ones, or have other shapes.", "The remaining notes are on the crystal's structure and ground state.", "Learned potentials relaxed some other structures of this formula and put them higher, and DFT didn't calculate them, so one may still be lower.", "At its size, the gap in r²SCAN+rVV10 is typically 20 to 40% too narrow, by our tests, and can be under half the real one."], "on_the_method": {"known_error": "These bands' gap is far from HSE06's, which our tests don't cover, and a light band's mass can then be off by a factor of two or more."}}, "run_times": {"this_property": ["r²SCAN+rVV10 single point with band energies, 2 runs (5 atoms, 72 k-points): 9 s (bands at 1 k-point) and 13 s (bands at 77 k-points) on 4 vCPUs (Intel Xeon).", "r²SCAN+rVV10 single point with band energies, 4 runs (5 atoms, 72 k-points): from 4 s (bands at 286 k-points) to 10 s (bands at 320 k-points) on 16 vCPUs, summing to 33 s.", "BoltzTraP2, band interpolation and Boltzmann transport (5 atoms, 3 bands, 585 irreducible k-points): 5 s on 4 vCPUs (Intel Xeon).", "Together these used 11 vCPU-minutes."]}}